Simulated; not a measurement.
{"formula": "Mg3IrO6", "space_group": "R-3", "property": "vacancy", "of": {"defect": "Mg vacancy", "charge": 0}, "method": {"name": "r²SCAN supercell, relaxed in a fixed cell", "program": "dft", "known_error": "In 25 pure metals the vacancy's energy was 0.3 eV from the measured one on average and up to 1.1 eV off, and five vacancies other than O's in compounds with a gap were 0.2 to 1.1 eV too low; no alloy or metallic compound was checked, and of magnetic compounds only two oxides, whose O vacancies were 0.3 and 0.9 eV too high."}, "notes": ["It is in a ferrimagnetic supercell of 80 atoms that repeats every 10.2 Å.", "In the compound the chemical potential of Mg is at most its element's, and wherever it is lower, the vacancy costs less by as much.", "Only the neutral defect was calculated, though in a crystal with a gap a charged one may cost less.", "The values leave out spin–orbit coupling.", "The remaining notes are on the crystal's structure and ground state.", "With spin–orbit coupling a gap in r²SCAN is usually too narrow, so it needn't be nearer the real one than the gap without.", "The magnetic orders were compared without spin–orbit coupling, which is strong on Ir, and can change which is lowest.", "r²SCAN can choose the wrong magnetic order, or give one to a crystal that really has none."], "caution": "Some of these results are doubtful; see the notes after them.", "structure": {"cell": {"a": 8.581, "c": 10.18}, "sites": [["Mg", "18f", 0.0423, 0.2676, 0.2072], ["Ir", "3a", 0, 0, 0], ["Ir", "3b", 0, 0, 0.5], ["O", "18f", 0.0239, 0.1867, 0.8837], ["O", "18f", 0.024, 0.2005, 0.3991]], "relaxed_in": "r²SCAN", "starting_structure": "a calculated one from the Alexandria database"}, "values": {"formation_energy_with_its_atom_put_in_its_element_eV": 7.85, "the_same_with_no_atom_moved_eV": 8.95, "element_as": "hcp Mg (space group P6_3/mmc)", "change_of_net_moment_muB": 0.0}, "ground_state": {"method": "r²SCAN", "program": "dft", "energy_above_hull_meV_per_atom": 27, "magnetic_order": "ferrimagnetic"}, "notes_on_the_results": {"notes": ["Relaxing moves the nearest atoms: 6 O by 0.04 to 0.26 Å outwards.", "The crystal's gap in r²SCAN is 0.79 eV, and the vacancy leaves 2.0 empty states in it, about 0.4 eV above the valence band. Further empty levels lie down to about 0.1 eV under the conduction band.", "Many real oxides, nitrides and halides trap a hole on one or two anions beside a cation's vacancy, and a functional without exact exchange tends to spread it. So such a vacancy's empty levels may lie much deeper in the gap, and nothing here shows that it is a shallow acceptor.", "A learned potential (PET-OMat) gave DFT its first guess, and found no other low minimum by pushing the atoms around this vacancy. Four further starting structures for DFT had a new bond between two of the vacancy's anions. Those gave no clearly lower form. Also relaxed: the same site from a starting structure with bonded anions, 1.85 eV higher (its largest move is O's 0.64 Å, its shortest new contact is O–O at 1.51 Å and its highest filled level lies about 0.4 eV above the valence band); the same site from a starting structure with bonded anions, 2.03 eV higher (its largest move is O's 1.29 Å, its shortest new contact is O–O at 1.44 Å and its highest filled level lies about 0.3 eV above the valence band); the same site from a starting structure with bonded anions, 2.06 eV higher (its largest move is O's 1.24 Å, its shortest new contact is O–O at 1.46 Å and its highest filled level lies about 0.4 eV above the valence band); the same site from a starting structure with bonded anions, 2.27 eV higher.", "The remaining notes are on the crystal's structure and ground state.", "Its opposed Ir moments are equal, as in an antiferromagnet, and it counts as ferrimagnetic only because no symmetry relates their sites.", "Without a U, the gap in r²SCAN of a compound with moments on an open d shell can be several times too narrow."]}, "run_times": {"this_property": ["The learned potential PET-OMat, relaxations of a supercell with a vacancy (79 atoms, 1 defect position): 75 s on 16 vCPUs (Intel Xeon).", "r²SCAN relaxation in a fixed cell, 6 runs (3×3×3 k-mesh, spin-polarised): from 2.0 min (80 atoms, 5 steps) to 4.5 min (79 atoms, 11 steps) on 16 vCPUs (AMD EPYC), summing to 20 min.", "r²SCAN single point, 3 runs (79 atoms, spin-polarised): from 1.9 min (3×3×3 k-mesh) to 3.3 min (54 k-points) on 16 vCPUs (AMD EPYC), summing to 7.6 min.", "r²SCAN single point, 2 runs (20 atoms, spin-polarised): 10 s (108 k-points) and 21 s (6×6×6 k-mesh) on 4 vCPUs (AMD EPYC 9R45).", "Together these used 7.9 vCPU-hours.", "Its runs, timed or not, include those on the perfect crystal, but not any shared ones behind its element's energy."]}}